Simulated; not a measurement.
{"formula": "YAlS3", "space_group": "Pnma", "property": "effective masses", "method": {"name": "r²SCAN without spin–orbit coupling or phonons, as the bare bands' conductivity masses, averaged over each edge's carriers at 300 K", "program": "The DFT code and BoltzTraP2 26.3.1", "known_error": "In our tests against HSE06 with spin–orbit coupling, r²SCAN's mean masses were 8% off for the electrons of 12 semiconductors and 13% off for the holes of nine, which were mostly too light."}, "notes": ["A carrier's mass is the harmonic mean over directions.", "The distance to the next band is the least at one k-point, among the states within 0.1 eV of the edge.", "Coordinates of k are in the reciprocal axes of the conventional cell.", "The remaining notes are on the crystal's structure and ground state.", "The gap in r²SCAN is typically 20 to 30% too narrow, by our tests."], "caution": "The crystal's structure or ground state is in some doubt; see the notes after the results.", "structure": {"cell": {"a": 6.794, "b": 9.048, "c": 6.255}, "sites": [["Y", "4c", 0.1012, 0.25, 0.4641], ["Al", "4a", 0, 0, 0], ["S", "4c", 0.4713, 0.25, 0.6239], ["S", "8d", 0.1841, 0.5578, 0.6836]], "relaxed_in": "r²SCAN", "starting_structure": "a calculated one from the Alexandria database"}, "values": {"electron_mass_mₑ": 0.82, "electron_masses_by_direction_mₑ": {"along b": 0.64, "along c": 0.84, "along a": 1.1}, "electron_density_of_states_mass_mₑ": 2.2, "effective_density_of_conduction_states_at_300_K_per_cm3": 8.3e+19, "conduction_bottom_at": "near k = (0.25, 0, 0.31)", "distance_to_the_next_conduction_band_eV": 0.0, "hole_mass_mₑ": 0.89, "hole_masses_by_direction_mₑ": {"along b": 0.49, "along a": 1.4, "along c": 1.7}, "hole_density_of_states_mass_mₑ": 1.0, "effective_density_of_valence_states_at_300_K_per_cm3": 2.6e+19, "valence_top_at": "Γ", "distance_to_the_next_valence_band_eV": 0.05}, "ground_state": {"method": "r²SCAN", "program": "dft", "energy_above_hull_meV_per_atom": 46, "magnetic_order": "none"}, "notes_on_the_results": {"notes": ["The remaining notes are on the crystal's structure and ground state.", "Another structure of this formula, one from Alexandria in space group Ama2, lies 8 meV per atom below the crystal."]}, "run_times": {"this_property": ["r²SCAN single point with band energies, 6 runs (20 atoms, 24 k-points): from 7 s (bands at 36 k-points) to 22 s (bands at 320 k-points) on 16 vCPUs (AMD EPYC), summing to 94 s.", "r²SCAN single point with band energies (20 atoms, 24 k-points, bands at 1 k-point): 9 s on 4 vCPUs (AMD EPYC).", "BoltzTraP2, band interpolation and Boltzmann transport (20 atoms, 8 bands, 569 irreducible k-points): 21 s on 4 vCPUs (AMD EPYC).", "Together these used 27 vCPU-minutes."]}}